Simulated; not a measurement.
{"material": "amorphous Si₆₁Ti₃₀Nb₉ oxide", "family": "optical oxide films and glasses", "design": {"base": "Si", "second": "Nb", "second_percent": 9, "third": "Ti", "third_percent": 30, "fourth": null, "fourth_percent": 0}, "nominal_atomic_percent": {"Nb": 2.96, "O": 67.16, "Si": 20.03, "Ti": 9.85}, "method": "One cell of this glass, which learned potentials quenched from the melt and DFT then relaxed. One cell's values scatter about the glass's. Springs kept the hot anions from pairing. So fast a quench leaves more disorder than a real glass has, and the composition may really crystallise or unmix. VASP then calculated the cells in r²SCAN+rVV10 at one k-point, without spin. A learned potential proposes how the ions follow a strain or a field, and directions in which it slides are pinned. That can leave one cell's modulus a fifth too high. The moduli are Voigt's averages, an upper bound. Neighbours are counted within 1.32 times the cation's usual distance to its three nearest anions, and their means are over the cations. The mean bond length averages each kind of bond's median. The formation energy is from the elements' crystals and molecules, with no correction. The electrons' responses are plain r²SCAN's. The spectrum is of independent electrons on a finer mesh, with the empty bands raised by HSE06's shift. Tauc's line is fitted where α is 30,000 to 200,000 per cm, and no gap is given where it ends well below the cells' lowest transitions. The index is at 633 nm, from ε∞ in a finite field, with that spectrum's dispersion.", "check_against_measurements": {"summary": "Against measurements on dense films and bulk glasses of oxides and oxynitrides, this method's mean error, and its root-mean-square error in a change, were: density 1% low and 5% (45 cases); Young's modulus 18% low and 21% (29 cases); index 1% high and 3% (34 cases); dielectric constant κ 3% low and 37% (76 cases); Tauc gap 13% low and 23% (31 cases, and 1 with no value). Over amorphous materials of all sorts, they were 1% high and 2% for 50 bond lengths, and 1% high and 13% for 53 coordination numbers. No formation energy or thermal conductivity was compared.", "properties": {"density": {"bar": "met", "least_change_taken_as_resolved": "12%"}, "Young's modulus": {"bar": "missed, with an error in a change of 21% (23% among films), against a bar of 11% and 64% for predicting no change", "least_change_taken_as_resolved": "26%"}, "refractive index": {"bar": "missed, with an error in a change of 4.1% among films, against a bar of 3.5% and 19% for predicting no change", "least_change_taken_as_resolved": "7%"}, "dielectric constant κ": {"bar": "missed, with an error in a change of 37% (45% among films), against a bar of 15% and 90% for predicting no change", "least_change_taken_as_resolved": "57%"}, "Tauc gap": {"bar": "missed, with an error in a change of 23%, against a bar of 9% and 39% for predicting no change", "least_change_taken_as_resolved": "26%"}, "mean bond length": {"bar": "missed, with an error in a change of 2.7% among films, against a bar of 2% and 22% for predicting no change", "least_change_taken_as_resolved": "4%"}, "mean coordination number": {"bar": "missed, with an error in a change of 13% (15% among films), against a bar of 10% and 69% for predicting no change", "least_change_taken_as_resolved": "17%"}}}, "atoms_in_the_cell": {"Nb": 4, "O": 66, "Si": 19, "Ti": 9}, "density_g_per_cm3": 2.715, "youngs_modulus_gpa": 67.605, "mean_coordination": 4.281, "mean_bond_length_angstrom": 1.725, "formation_energy_ev_per_atom": -3.017, "static_dielectric_constant": 6.814, "refractive_index": 1.711, "tauc_gap_ev": 4.865, "bulk_modulus_gpa": 40.144, "shear_modulus_gpa": 27.723, "electronic_dielectric_constant": 2.838, "hse06_gap_between_levels_at_gamma_ev": 4.49, "failures": [], "structure_from_the_learned_potential": {"cubic_cell_side_angstrom": 11.349, "positions_angstrom": {"Nb": [[8.557, 6.946, 8.916], [3.248, 4.197, 9.81], [1.682, 0.325, 6.096], [11.266, 5.546, 10.413]], "O": [[2.667, 5.229, 7.838], [7.869, 2.599, 8.404], [10.399, 11.016, 2.01], [0.931, 5.626, 5.902], [4.289, 0.014, 3.435], [0.407, 1.312, 0.154], [5.342, 9.826, 9.892], [4.03, 6.398, 2.131], [7.4, 3.74, 10.734], [2.054, 7.711, 0.87], [6.516, 10.895, 4.574], [10.871, 8.114, 1.511], [7.733, 8.543, 4.331], [2.141, 5.525, 10.608], [7.89, 10.172, 2.354], [0.775, 9.869, 11.339], [2.762, 6.742, 4.431], [8.867, 10.744, 11.262], [2.766, 9.105, 9.54], [4.088, 3.244, 7.989], [9.248, 6.216, 2.493], [11.328, 3.676, 10.483], [10.258, 3.035, 1.445], [8.388, 3.744, 3.129], [6.827, 1.182, 10.366], [6.884, 5.403, 1.776], [9.401, 6.878, 7.428], [2.372, 10.356, 4.889], [10.788, 9.959, 8.958], [5.088, 5.493, 6.973], [4.688, 7.856, 8.191], [3.508, 4.0, 5.485], [9.033, 1.668, 6.209], [6.488, 1.397, 6.517], [4.244, 0.927, 9.074], [7.435, 5.921, 4.343], [0.295, 7.585, 10.273], [2.637, 2.742, 10.4], [0.248, 5.427, 8.522], [4.456, 7.535, 10.788], [8.357, 8.736, 9.403], [11.348, 5.692, 0.985], [5.781, 2.767, 1.473], [1.618, 10.333, 7.442], [1.971, 10.924, 2.336], [1.968, 1.745, 4.735], [11.218, 0.383, 5.743], [3.488, 8.854, 3.015], [4.955, 2.266, 4.05], [10.063, 1.86, 3.842], [4.584, 0.43, 0.656], [3.968, 0.786, 6.404], [6.648, 7.476, 6.414], [5.303, 7.424, 4.204], [6.759, 6.324, 8.753], [0.265, 6.59, 3.538], [3.087, 2.447, 2.216], [2.013, 1.639, 7.566], [1.312, 7.64, 7.607], [9.093, 10.827, 4.622], [9.433, 5.855, 10.244], [9.377, 1.982, 10.478], [8.294, 0.039, 8.165], [8.381, 1.311, 1.876], [1.692, 4.414, 3.642], [4.603, 4.772, 11.013]], "Si": [[0.639, 8.309, 0.34], [8.855, 11.128, 1.477], [3.605, 1.598, 7.788], [3.848, 4.512, 6.902], [6.791, 7.334, 4.808], [7.787, 10.113, 3.98], [4.304, 8.629, 9.579], [1.213, 6.057, 7.417], [5.763, 6.825, 7.583], [9.257, 2.492, 2.593], [9.821, 0.844, 5.078], [7.87, 2.373, 10.006], [10.671, 2.482, 11.324], [8.0, 5.312, 2.955], [10.757, 6.626, 2.179], [7.898, 1.381, 7.318], [3.894, 7.357, 3.45], [3.029, 10.345, 3.41], [1.419, 5.826, 4.364]], "Ti": [[9.137, 10.369, 9.458], [6.175, 4.213, 0.621], [2.863, 3.044, 3.992], [0.623, 11.205, 1.186], [5.388, 0.868, 5.13], [1.138, 9.129, 8.668], [5.283, 0.231, 10.39], [3.36, 6.577, 0.456], [4.562, 1.517, 2.187]]}}, "structure_relaxed_by_dft": {"cubic_cell_side_angstrom": 11.352, "positions_angstrom": {"Nb": [[8.471, 6.843, 8.951], [3.285, 4.249, 9.763], [1.63, 0.346, 6.127], [11.292, 5.564, 10.421]], "O": [[2.6, 5.196, 7.725], [7.861, 2.543, 8.401], [10.378, 10.996, 2.004], [0.839, 5.768, 5.865], [4.232, 0.114, 3.551], [0.433, 1.321, 0.167], [5.337, 9.908, 9.922], [4.014, 6.446, 2.098], [7.424, 3.799, 10.666], [2.04, 7.769, 0.863], [6.399, 10.425, 4.692], [10.783, 8.156, 1.398], [7.883, 8.361, 4.263], [2.161, 5.578, 10.558], [7.844, 10.15, 2.378], [0.773, 9.911, 11.311], [2.786, 6.746, 4.411], [8.826, 10.689, 11.277], [2.78, 9.15, 9.535], [4.107, 3.274, 7.915], [9.311, 6.177, 2.579], [0.012, 3.693, 10.528], [10.268, 2.996, 1.477], [8.35, 3.716, 3.074], [6.828, 1.208, 10.402], [6.965, 5.51, 1.716], [9.362, 6.805, 7.49], [2.303, 10.389, 4.907], [10.742, 9.829, 9.001], [4.972, 5.577, 6.839], [4.724, 7.916, 8.185], [3.511, 3.905, 5.386], [8.986, 1.62, 6.225], [6.479, 1.081, 6.643], [4.265, 0.982, 9.064], [7.394, 5.81, 4.348], [0.332, 7.593, 10.242], [2.73, 2.802, 10.432], [0.23, 5.442, 8.516], [4.47, 7.6, 10.785], [8.231, 8.634, 9.422], [0.038, 5.745, 1.001], [5.82, 2.932, 1.402], [1.557, 10.386, 7.495], [1.976, 10.962, 2.338], [1.69, 1.796, 4.742], [11.153, 0.301, 5.766], [3.519, 8.917, 3.062], [5.957, 1.805, 3.889], [9.994, 1.801, 3.848], [4.709, 0.52, 0.783], [3.929, 0.868, 6.31], [6.656, 7.464, 6.385], [5.342, 7.421, 4.161], [6.674, 6.212, 8.697], [0.298, 6.89, 3.489], [3.418, 2.611, 2.57], [2.021, 1.666, 7.578], [1.362, 7.656, 7.633], [8.986, 10.8, 4.652], [9.447, 5.855, 10.285], [9.385, 2.005, 10.504], [8.356, 11.328, 8.239], [8.348, 1.279, 1.836], [1.416, 4.561, 3.61], [4.626, 4.88, 10.94]], "Si": [[0.626, 8.345, 0.3], [8.822, 11.089, 1.487], [3.632, 1.615, 7.741], [3.804, 4.506, 6.808], [6.822, 7.263, 4.784], [7.776, 9.951, 3.996], [4.325, 8.693, 9.574], [1.176, 6.087, 7.4], [5.729, 6.83, 7.535], [9.216, 2.448, 2.585], [9.768, 0.791, 5.094], [7.882, 2.385, 10.013], [10.688, 2.488, 11.346], [8.014, 5.292, 2.942], [10.754, 6.704, 2.157], [7.901, 1.279, 7.369], [3.917, 7.395, 3.433], [3.01, 10.402, 3.449], [1.337, 6.006, 4.339]], "Ti": [[9.093, 10.236, 9.497], [6.217, 4.36, 0.54], [2.491, 3.161, 4.019], [0.61, 11.213, 1.197], [5.522, 0.606, 5.127], [1.132, 9.127, 8.693], [5.265, 0.305, 10.447], [3.351, 6.636, 0.419], [4.87, 1.585, 2.337]]}}, "run_times": ["melt and quench on the learned potential PET-MAD-S 1.6, 6 runs (97 to 104 atoms): 6,606 to 7,004 s each on 4 vCPUs (AMD EPYC).", "r²SCAN+rVV10 relaxation in VASP, 6 runs (97 to 104 atoms): 339 to 2,390 s each on 16 vCPUs (AMD EPYC, Intel Xeon).", "r²SCAN response to a field in VASP, 4 runs (97 to 98 atoms): 1,166 to 3,237 s each on 16 vCPUs (AMD EPYC, Intel Xeon).", "r²SCAN+rVV10 force constants in VASP, 4 runs (97 to 98 atoms): 505 to 944 s each on 16 vCPUs (AMD EPYC, Intel Xeon).", "r²SCAN+rVV10 elastic constants in VASP, 6 runs (97 to 104 atoms): 794 to 1,417 s each on 16 vCPUs (AMD EPYC, Intel Xeon).", "HSE06 levels in VASP, 4 runs (97 to 98 atoms): 190 to 211 s each on 16 vCPUs (AMD EPYC, Intel Xeon).", "r²SCAN optical spectrum in VASP, 4 runs (97 to 98 atoms): 462 to 816 s each on 16 vCPUs (AMD EPYC, Intel Xeon).", "r²SCAN response to a field in VASP (again, by damped steps, as the Born charges had missed their sum rule), 2 runs (97 to 98 atoms): 2,424 to 2,597 s each on 16 vCPUs (AMD EPYC)."]}